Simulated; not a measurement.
{"formula": "Y2Sc3Pt2", "space_group": "C2/m", "property": "Bader charges", "method": {"name": "r²SCAN, with Bader's analysis of the density", "program": "our DFT code", "known_error": "In our tests on over 100 crystals, our DFT code's and VASP's mean charges of an element differed by 0.01 e in the median, and by about 0.3 e at most, in perchlorates, where our DFT code's match a calculation with all the electrons."}, "notes": ["Sites are numbered by element in the order of the structure's list, and are given only where an element's atoms differ by 0.05 e or more.", "A Bader charge is not an oxidation state: in a salt it's usually smaller, and in an alloy it also counts how the atoms share the space.", "Our own script averages the atoms' charges, and gives any maximum of the density on a bond between two like atoms of a non-metal or metalloid to those atoms.", "Electrons between the atoms, as in an electride, count as an atom's unless the density has a maximum there.", "The values leave out spin–orbit coupling.", "The remaining notes are on the crystal's structure and ground state.", "r²SCAN can give a metal moments that are too large, or that the real one lacks, and can choose the wrong order."], "caution": "The crystal's structure or ground state is in some doubt; see the notes after the results.", "structure": {"cell": {"a": 11.74, "b": 3.683, "c": 8.542, "beta": 116.93}, "sites": [["Y", "4i", 0.3486, 0, 0.2003], ["Sc", "2a", 0, 0, 0], ["Sc", "4i", 0.1212, 0, 0.4374], ["Pt", "4i", 0.3362, 0, 0.7655]], "relaxed_in": "r²SCAN", "starting_structure": "a calculated one from the Alexandria database"}, "values": {"mean_charges_e": {"Y": 1.25, "Sc": 1.05, "Pt": -2.82}, "charges_of_unlike_sites_e": {"Sc1": 1.23, "Sc2": 0.95}, "mean_basin_volumes_Å3": {"Y": 20.6, "Sc": 16.8, "Pt": 36.5}}, "ground_state": {"method": "r²SCAN", "program": "our DFT code", "energy_above_hull_meV_per_atom": 61, "magnetic_order": "ferromagnetic", "kind_of_order_is_decided_in_this_method": false}, "notes_on_the_results": {"notes": ["The remaining notes are on the crystal's structure and ground state.", "The magnetic order is undecided, since the lowest states are too close to rank with confidence."]}, "run_times": {"this_property": ["Our DFT code, r²SCAN single point with Bader charges (7 atoms, 648 k-points, spin-polarised): 44 s on 16 vCPUs (AMD EPYC)."]}}